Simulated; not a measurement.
{"formula": "TaRuS4", "space_group": "Amm2", "property": "Bader charges", "method": {"name": "r²SCAN+rVV10, with Bader's analysis of the density", "program": "our DFT code", "known_error": "In our tests on over 100 crystals, our DFT code's and VASP's mean charges of an element differed by 0.01 e in the median, and by about 0.3 e at most, in perchlorates, where our DFT code's match a calculation with all the electrons."}, "notes": ["Sites are numbered by element in the order of the structure's list, and are given only where an element's atoms differ by 0.05 e or more.", "A Bader charge is not an oxidation state: in a salt it's usually smaller, and in an alloy it also counts how the atoms share the space.", "Our own script averages the atoms' charges, and gives any maximum of the density on a bond between two like atoms of a non-metal or metalloid to those atoms.", "Electrons between the atoms, as in an electride, count as an atom's unless the density has a maximum there.", "The values leave out spin–orbit coupling."], "values": {"mean_charges_e": {"Ru": 0.59, "Ta": 1.95, "S": -0.64}, "charges_of_unlike_sites_e": {"S1": -0.74, "S2": -0.53}, "mean_basin_volumes_Å3": {"Ru": 13.7, "Ta": 11.8, "S": 21.5}}, "structure": {"cell": {"a": 3.333, "b": 12.255, "c": 5.458}, "sites": [["Ru", "2a", 0, 0, 0], ["Ta", "2b", 0.5, 0, 0.4935], ["S", "4d", 0, 0.1277, 0.3281], ["S", "4e", 0.5, 0.1207, 0.8429]], "relaxed_in": "r²SCAN+rVV10", "starting_structure": "a calculated one from the Open Quantum Materials Database"}, "ground_state": {"method": "r²SCAN+rVV10", "program": "our DFT code", "energy_above_hull_meV_per_atom": 97, "magnetic_order": "none"}, "notes_on_the_results": {"notes": ["The remaining notes are on the crystal's structure and ground state.", "Another structure of this formula, one built by analogy with a form of TaRuTe₄, in space group Pmn2_1, lies 12 meV per atom below the crystal."]}, "run_times": {"this_property": ["Our DFT code, r²SCAN+rVV10 single point with Bader charges (6 atoms, 792 k-points): 31 s on 4 vCPUs (AMD EPYC)."]}}